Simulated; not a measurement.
{"property": "adsorption energy", "adsorbate": "SO2", "adsorbate_name": "sulfur dioxide", "adsorbate_formula": "O2S", "surface": "bare cubic TaN(100), distorted", "definition": "The energy of the slab with one adsorbate, less those of the relaxed clean slab and the free adsorbate, so that a negative one means binding. It has no zero-point, thermal or spin–orbit term.", "method": "Plane-wave PAW DFT, with a dipole correction and Gaussian smearing of 0.2 eV, extrapolated to none. r²SCAN+rVV10 relaxed the slabs at a cutoff of 570 eV with a Γ-centred 3×3 mesh. rev-vdW-DF2 and vdW-DF2 each relaxed the lowest structure and its references again, with no search of its own (so a looser form may be lower in it) and with the slab scaled to its own lattice, at 510 eV (570 for vdW-DF2). The free adsorbate is in a box, at Γ with 0.01 eV of smearing. The DFT code's cutoffs are the middle of a smooth edge, and its single points have its search for lower electronic states. The slab's runs have no spin.", "slab": "The slab was cut from the bulk crystal, with 3 atomic layers. The lowest is held at the bulk's places. The best arrangements from annealing with the learned potential PET-MAD-S were at most 0.01 eV lower in DFT. Its cell has 48 Ta and 48 N, and one adsorbate on one side, which is 0.65 per nm².", "search": "The learned potential PET-MAD with D3 and another learned potential proposed poses from 208 starts and 24 further moves. DFT took a few steps in 10 trials, and went on to relax 3. The search was for the whole molecule, and didn't look for its reactions, whose products may lie much lower. Starts were put in contact, so a barrier may lie between the gas and a structure here.", "known_errors": "Against 5 measured energies of small molecules on RuO₂, IrO₂ and TiN, r²SCAN+rVV10 failed our check. It missed them by 0.47 eV on average (41% of their mean), mostly binding too strongly. The other methods' errors in the energies were 31% in rev-vdW-DF2, 17% in vdW-DF2 and 36% in RPBE. None of those adsorbates had S. Against the RPA on its own structures, on Cu, Ru, Mo and TiN, r²SCAN+rVV10 bound molecules more strongly by 0.42 eV on average (44%, in 38 cases), and atoms and radicals by 0.45 eV (12%, in 17). rev-vdW-DF2 did so by 21% and 13%. In 70 random cases, two searches that were at least as thorough as this one differed by over 0.05 eV in five (by up to 1.2 eV, or about 50%), and in a sixth only one of them found a minimum with the molecule whole. So a lower structure is missed in a few per cent or more. In 25 cases, 1.3 to 2 times the area moved the energy by 0.02 eV on average (1%), and 0.19 at most. On ten metallic faces two more held layers moved CO's and O's energies by 0.06 eV on average (2%), and by 0.13 at most. ", "notes": ["Real cubic TaN has vacancies. This perfect, thin slab distorts, which lifts one top N in four and lowers the energy by about 0.17 eV for each top Ta. That pattern is this cell's, not a measured one, and an adsorbate can change it.", "The energies here count from a higher, metastable form."], "doubts": ["Some of these results are doubtful; see the notes after them."], "adsorption_energy_eV": {"r²SCAN+rVV10": -3.87, "rev-vdW-DF2": -3.46, "vdW-DF2": -3.27}, "agreement": "The 3 functionals agree on the sign. They span 0.60 eV, or 16% of r²SCAN+rVV10's value.", "log10_of_the_desorption_rate_per_s": {"about": "Only an estimate, which takes the binding energy for the barrier. Its prefactor of 1e16 per second is assumed, and could be off by two or three powers of ten. Each 0.1 eV of error in the energy is about another, and r²SCAN+rVV10 mostly binds too strongly, so the true rate is probably higher, and may lie outside the range. A reaction may come first.", "150 °C": {"r²SCAN+rVV10": -30, "range_over_the_functionals": [-30, -23]}, "300 °C": {"r²SCAN+rVV10": -18, "range_over_the_functionals": [-18, -13]}}, "in_r²SCAN+rVV10": {"geometry": {"about": "A bond here is a distance within 0.4 Å of the sum of two covalent radii, or 0.3 Å with H.", "binding": "2 of its O are each bonded to 1 Ta of the surface; its S is bonded to 1 Ta of the surface.", "bonds_to_the_surface": {"adsorbate O (which had bonds to 1 S) to surface Ta (which had 5 N among its neighbours)": {"ang": [2.1, 2.12], "bond_index_ICOBI": [0.59, 0.56]}, "adsorbate S (which had bonds to 2 O) to surface Ta (which had 5 N among its neighbours)": {"ang": [2.59], "bond_index_ICOBI": [0.54]}}, "height_of_its_lowest_O_over_the_outermost_N_ang": 1.98, "its_most_changed_bonds_free_and_adsorbed_ang": {"S–O": [[1.437, 1.618], [1.437, 1.612]]}, "angles_free_and_adsorbed_deg": {"at its bonded S": [[119.1], [111.5]]}, "largest_move_in_the_slab_but_for_H_ang": {"N": 0.58}, "shortest_distance_to_its_periodic_images_ang": 10.64}, "parts_of_the_energy_eV": {"straining_the_slab": 0.95, "straining_the_adsorbate": 1.42, "joining_the_two_in_those_shapes": -6.24}, "rVV10's_term_within_the_whole_eV": -0.31, "bader_charges_e": {"net_on_the_adsorbate's_atoms": -1.26, "at_its_closest_bonds_before_and_after": {"adsorbate O (which had bonds to 1 S)": [-1.23, -1.23], "adsorbate S (which had bonds to 2 O)": [2.46, 1.21], "surface Ta (which had 5 N among its neighbours)": [1.81, 2.12]}}, "dipole_of_the_free_adsorbate_debye": 1.56, "work_function_clean_and_covered_eV": [3.35, 3.79], "d_band_centre_of_the_clean_site_from_the_fermi_level_eV": {"Ta": 0.54}, "vibrations": {"about": "Harmonic and unscaled. The slab is fixed but for atoms bonded to the adsorbate (unless 6.5 or more times as heavy as their partner), so some modes are partly the slab's. The zero-point change is with all of it fixed. The adsorbed list has only modes with over 12% of their kinetic energy on the adsorbate. Modes against the surface are rough, and those under 100 cm⁻¹ aren't listed.", "free_per_cm": [1369, 1166, 519], "adsorbed_per_cm": [738, 709, 456, 401, 383, 295, 225, 185, 178, 151, 141, 120], "change_of_zero_point_energy_on_adsorption_eV": 0.03}, "other_relaxed_structures": [{"binding": "2 of its O are each bonded to 1 Ta of the surface.", "closest_bonds": ["adsorbate O (which had bonds to 1 S) to surface Ta (which had 5 N among its neighbours), 1.98 Å", "adsorbate O (which had bonds to 1 S) to surface Ta (which had 5 N among its neighbours), 1.98 Å"], "energy_from_the_same_zero_eV": -3.75}], "structure": {"about": "In Å, from the slab's nearest atom, with z along the outward normal.", "cell_ang": [[12.409, 0.0, 0.0], [0.0, 12.409, 0.0], [0.0, 0.0, 22.0]], "adsorbate": ["O -0.60 -0.57 1.93", "S -0.89 -2.14 2.17", "O -2.44 -2.50 1.90"], "nearest_atoms_of_the_slab": ["Ta 0.00 0.00 0.00", "Ta -3.17 -2.94 -0.03", "Ta 0.02 -2.87 -0.15", "N -1.67 -1.34 -0.31", "N 1.63 -1.43 0.25", "N -1.57 -4.51 -0.09", "N -4.68 -1.33 0.11", "N -1.62 1.74 -0.07", "N -4.72 -4.45 0.41", "N 1.44 1.69 0.16", "Ta -3.28 0.33 -0.21"]}}, "as_the_other_functionals_relaxed_it": {"rev-vdW-DF2": {"lattice_longer_by_percent": 0.4, "bond_from_its_O_to_Ta_ang": 2.11}, "vdW-DF2": {"lattice_longer_by_percent": 2.9, "bond_from_its_O_to_Ta_ang": 2.11, "clean_slab's_largest_move_from_r²SCAN+rVV10's_scaled_one_ang": 0.7, "note": "Relaxed again without the adsorbate, its slab ended 0.05 eV below its first form in this functional, and its energies count from that lower one."}}, "orbital_levels_from_the_vacuum_eV": {"about": "An empty level within 1.2 eV of the vacuum is left out.", "r²SCAN+rVV10": {"free_adsorbate": {"highest_filled": -8.32, "lowest_empty": -4.34}}}, "notes_on_the_results": {"doubts": ["An atom of the slab more than 5 Å from the adsorbate moved by 0.6 Å, so the value may depend on the size of the cell."]}, "runs_below": "They are those on the slab with its adsorbate, and any that ran out of memory. The references' had like inputs, and are left out with their warnings. The first steps were stopped after six on purpose, which the DFT code can call a failure.", "run_times": ["run in the DFT code that needed more memory, 15 runs: 147 to 661 s each on 8 vCPUs (AMD EPYC, Intel Xeon).", "relaxations with a learned potential, and not DFT (99 atoms): 13 s on one shared H100.", "search for poses with the learned potential PET-MAD-S 1.6.0 and D3 (99 atoms): 531 s on 16 vCPUs (Intel Xeon).", "r²SCAN+rVV10 first steps from several poses in the DFT code, 3 runs (99 atoms): 653 to 1,799 s each on 16 vCPUs (AMD EPYC).", "r²SCAN+rVV10 relaxation, 3 runs (99 atoms): 316 to 900 s each on 16 vCPUs (AMD EPYC, Intel Xeon).", "r²SCAN+rVV10 forces at displaced structures, for vibrations, in the DFT code (99 atoms): 9,156 s on 16 vCPUs (Intel Xeon).", "r²SCAN+rVV10 single point, 2 runs (99 atoms): 394 to 748 s each on 16 vCPUs (AMD EPYC).", "rev-vdW-DF2 relaxation (99 atoms): 564 s on 16 vCPUs (Intel Xeon).", "rev-vdW-DF2 single point (99 atoms): 166 s on 16 vCPUs (Intel Xeon).", "vdW-DF2 relaxation (99 atoms): 731 s on 16 vCPUs (Intel Xeon).", "vdW-DF2 single point (99 atoms): 373 s on 16 vCPUs (Intel Xeon)."]}